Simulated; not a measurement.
{"formula": "CmP3O9·3H2O", "space_group": "P-6", "property": "refractive index and optical absorption", "method": {"name": "r²SCAN by independent particles, moved to HSE06's gap, without excitons, local fields, phonons or spin–orbit coupling", "program": "dft", "known_error": "We have no test on magnets, and in our tests on 54 other crystals with direct gaps over 1.2 eV, it missed the refractive index measured below the gap by 3% on average."}, "notes": ["In a magnet one shift for all transitions is crude, and those within an ion's own shell, which colour many such crystals, are missing. If p, d or f levels of Cm form a band edge, spin–orbit coupling mixes them, which can brighten a weak or forbidden transition, though not one that parity forbids. r²SCAN misplaces the f levels of Cm, so the transitions from or to them are unreliable.", "Spin–orbit coupling, which is left out, narrows the band gap by an estimated 1.05 eV, and may move the onsets by as much.", "The onsets share the error of HSE06's gap. We have no test on such magnets, and in our tests on four magnetic dioxides of actinides HSE06 missed the measured gap by 0.3 eV on average.", "The remaining notes are on the crystal's structure and ground state.", "Nearly all the compounds of Cm from which the hull is built are copies of like elements' compounds, so a missing competing phase is likelier than usual.", "The gap in r²SCAN is typically 20 to 30% too narrow, by our tests.", "With spin–orbit coupling a gap in r²SCAN is usually too narrow, so it needn't be nearer the real one than the gap without.", "r²SCAN can choose the wrong magnetic order, or give one to a crystal that really has none."], "caution": "The crystal's structure or ground state is in some doubt; see the notes after the results.", "structure": {"cell": {"a": 6.646, "c": 6.091}, "sites": [["Cm", "1a", 0, 0, 0], ["H", "6l", 0.0397, 0.4899, 0.1252], ["P", "3k", 0.3841, 0.2766, 0.5], ["O", "3j", 0.0317, 0.3965, 0], ["O", "3k", 0.4764, 0.0958, 0.5], ["O", "6l", 0.2644, 0.2588, 0.2888]], "relaxed_in": "r²SCAN", "starting_structure": "a guess, made by putting other elements into another crystal's structure, with its cell estimated from like compounds, by learned potentials and a fit to DFT's volumes"}, "values": {"refractive_index_at_long_wavelengths": 1.58, "electronic_permittivity": 2.51, "refractive_index_at_589_nm": 1.6, "refractive_index_at_589_nm_by_polarisation": {"across c": 1.58, "along c": 1.63}, "birefringence_at_long_wavelengths": 0.05, "birefringence_at_589_nm": 0.052, "abbe_number": 84, "onset_of_direct_absorption_at_1_per_μm_eV": 7.34, "onset_above_band_gap_eV": 0.29, "onset_of_direct_absorption_at_10_per_μm_eV": 9.06, "direct_absorption_at_589_nm_per_μm": 0, "efficiency_of_an_ideal_solar_cell_0.5_μm_thick_by_direct_absorption_percent": 0.0}, "ground_state": {"method": "r²SCAN", "program": "dft", "energy_above_hull_meV_per_atom": 34, "magnetic_order": "ferromagnetic", "kind_of_order_is_decided_in_this_method": false}, "notes_on_the_results": {"notes": ["Every transition is moved up by 1.78 eV, which makes the least direct gap 7.30 eV, as in HSE06. The band gap in HSE06 is 7.06 eV, and without phonons nothing is absorbed between the two.", "The transition across r²SCAN's least direct gap, at L, is weak: its Kane energy 2|p|²/m is 0.01 eV, as a mean over polarisations (0.01 across c and 0.02 along c). That is summed over the 3 transitions within about 0.03 eV of the lowest. The first transition at that point whose mean Kane energy is 1 eV or more lies 2.44 eV higher.", "The polarisations' onsets lie close together: their spread, from where one reaches 1 per μm to where all do, is 0.02 eV.", "Up to 14 eV, the mean ε₂, smoothed by 0.1 eV, has peaks of 1.5 at 9.5 eV, 2.6 at 11.5 eV and 2.6 at 13.3 eV.", "The remaining notes are on the crystal's structure and ground state.", "The magnetic order is undecided, since the lowest states are too close to rank with confidence.", "The gap depends on the order: in r²SCAN and on the same k-points, another state, with opposed spins and no net moment, has a gap that is 0.07 eV wider."]}, "run_times": {"this_property": ["HSE06 single point with band energies (22 atoms, 3×3×3 k-mesh, bands at 6 k-points, spin-polarised): 2.2 min on 16 vCPUs (Intel Xeon).", "r²SCAN single point with independent-particle optics, 2 runs (22 atoms, 6×6×6 k-mesh, spin-polarised): 33 s (1 k-point for the optics, 52 empty bands) and 5.8 min (71 empty bands, k·p interpolation between the k-points) on 16 vCPUs.", "Together these used 2.3 vCPU-hours."]}}